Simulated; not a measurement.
{"step": "SiClF* → SiCl* + F*", "face": "IrSi(011)", "about": "Part of a network of reactions for the thermal atomic layer deposition of IrSi on itself. The slab was cut from the crystal at rev-vdW-DF2's lattice (a = 5.556, b = 3.295, c = 6.265 Å), and is 7.4 Å thick, with its lowest 50% of atoms held and Si outermost. In rev-vdW-DF2 it had the lowest surface energy, by only 1 to 3%, of 38 endings of 9 low-index faces that aren't polar, each in its smallest cell, at chemical potentials midway between those of the film's equilibria with its two neighbouring solids. In rev-vdW-DF2's tests of this slab with Cl, CO and an adatom, a finer k-mesh than the energies' moved an energy of adsorption by up to 0.03 eV (1.6%), and more held layers by 0.07 eV (4.1%), where the percentages are of those energies' mean size.", "method": "Plane-wave PAW DFT in our DFT code. rev-vdW-DF2 made the structures and vibrations, from starts that learned potentials proposed, and r²SCAN+rVV10, optB88-vdW and RPBE are single points on those structures. optB88-vdW is close kin to rev-vdW-DF2, so their agreement shows little, and RPBE has no dispersion, so it binds large fragments too weakly. A star marks what is adsorbed. Each fragment is alone in its cell on a clean face, where a film that grows is crowded and rough. Energies are electronic, with no zero-point energy unless they say so. The slab is Ir48Si48, with its lowest 48 atoms held, in a cell of 1.57 nm² by 25 Å, with a dipole correction. Its k-mesh is 2×2 shifted for structures and 2×2 shifted for energies, which are extrapolated from a Gaussian smearing of 0.2 eV. Each energy had a search for lower electronic states. rev-vdW-DF2's also tested for a magnet, and the other methods have spin only where it found one. Wavenumbers are with the slab held still, so by the reduced mass the stretch of a bond to one of its atoms is too low, by up to about half where that atom is much the lighter. Reactants and products are each at their lowest found, and apart, from runs that aren't among those timed here. Atoms count as bonded within 1.22 times the sum of their covalent radii plus 0.1 Å, and hollows of different stacking aren't told apart.", "search": "The learned potential PET-MAD began 18 scans and 40 guesses with the bonds half made, and refined the lowest, which it also tried at 24 other places. Another learned potential climbed from 32 copies of the lowest tops. DFT tried 3 of the lowest paths, and a lower one may exist. Moves between sites and conformers are taken to be faster than the step. One calculator jumped between all these structures, which is the likely cause of any warning on its trajectory's energy.", "known_errors": ["Against 15 barriers of small molecules on Ru, Rh, Ir and NiAl, derived from measurements (three are those of functionals that match molecular beams, one of them RPBE), the mean absolute error was 0.41 eV (46% of the mean size) in rev-vdW-DF2, 0.50 (55%) in r²SCAN+rVV10, 0.35 (39%) in optB88-vdW and 0.16 (18%) in RPBE. On average rev-vdW-DF2 put the 7 from the gas 0.56 eV (77%) too low, the 5 splittings on the surface 0.29 eV (31%) too low and the 3 recombinations 0.28 eV (22%) too high. In rev-vdW-DF2, 29 differences between them of over 0.2 eV (0.87 on average) were 58% off, and 86% had the right sign. So rev-vdW-DF2 missed our pass mark (0.2 eV and 25%, with differences under 50% off and 85% right in sign). RPBE met it. Trends between faces are barely tested. No measured case had a halogen, a precursor or a large ligand, or was on Mo or a silicide.", "A random 162 steps were searched again on PET-MAD alone, about three times as hard and from another seed. In rev-vdW-DF2 its top was over 0.1 eV lower (about 14% of a typical barrier) in 24, and that much higher in 11. Only 10 of the lower ones were converged saddles that lead to the products, and those were at most 0.5 eV lower.", "As a test of the program alone, VASP made r²SCAN+rVV10 single points on the same structures for 1099 steps of smaller fragments without spin. Its barriers differed from our DFT code's by a mean 0.004 eV (0.6% of their mean size), and by at most 0.03."], "outcome": "The top is a saddle that was converged on DFT's forces, with a negative curvature along its mode. DFT relaxations from its two sides gave the structures before and after it. Those could stop at 0.05 eV/Å, so either may be a shelf and no true minimum.", "top_above_the_reactants_eV": {"rev-vdW-DF2": 0.41, "r²SCAN+rVV10": 0.48, "optB88-vdW": 0.41, "RPBE": 0.4, "range": "0.08 eV, 19% of their mean size (0.07 eV without RPBE)"}, "reaction_energy_eV": {"rev-vdW-DF2": 0.06, "r²SCAN+rVV10": 0.09, "optB88-vdW": 0.1, "RPBE": -0.12, "range": "0.22 eV, of values near zero (0.04 eV without RPBE)", "signs": "differ, but only by RPBE's"}, "rates": {"about": "By transition-state theory, at kT/h over the highest in free energy of the top and the two sides, with no tunnelling, diffusion or count of equivalent paths. Where two fragments meet, a constant is per site, and is to be multiplied by both coverages. The adsorbate's atoms vibrate harmonically on a rigid slab, with imaginary modes and those under 50 cm⁻¹ raised to that, which understates the entropy of what is loosely bound.", "°C": [200, 300, 400], "forward": {"rev-vdW-DF2_zero_point_change_to_the_top_eV": -0.03, "rev-vdW-DF2_prefactor_over_the_top_at_300_°C_per_s": "2.7e+12", "log10_rate_constant_per_s": {"rev-vdW-DF2": [8.4, 9.1, 9.6], "r²SCAN+rVV10": [7.6, 8.5, 9.1], "optB88-vdW": [8.3, 9.1, 9.6], "RPBE": [8.4, 9.2, 9.7], "range": [0.8, 0.7, 0.6], "range_without_RPBE": [0.8, 0.6, 0.5]}}, "backward": {"rev-vdW-DF2_zero_point_change_to_the_top_eV": -0.01, "rev-vdW-DF2_prefactor_over_the_top_at_300_°C_per_s": "2.3e+12", "log10_rate_constant_per_s": {"rev-vdW-DF2": [8.7, 9.3, 9.8], "r²SCAN+rVV10": [8.3, 9.0, 9.5], "optB88-vdW": [9.1, 9.7, 10.1], "RPBE": [6.9, 7.9, 8.5], "range": [2.2, 1.8, 1.6], "range_without_RPBE": [0.8, 0.7, 0.6]}}}, "in_rev-vdW-DF2": {"apart": {"SiClF*": "Si to 2 Ir", "F*": "F to 1 Si", "SiCl*": "Si to 3 Ir and 2 Si"}, "along_the_path": {"before": {"eV_against_the_top_on_the_structures_mesh": -0.38, "parting_F1–Si2_Å": 1.61, "bonded": "Si to 2 Ir"}, "top": {"eV_against_the_top_on_the_structures_mesh": 0.0, "parting_F1–Si2_Å": 2.2, "bonded": "F to 1 Si; Si to 2 Ir and 1 Si"}, "after": {"eV_against_the_top_on_the_structures_mesh": -0.09, "parting_F1–Si2_Å": 2.96, "bonded": "F to 1 Si; Si to 2 Ir"}}, "at_the_top": {"bonds_to_the_slab_Å": {"F1–Si(s)": [1.73], "Si2–Ir(s)": [2.29, 2.3], "Si2–Si(s)": [2.91]}, "own_bonds_Å": {"F1–Si2": 2.2, "Si2–Cl3": 2.05}, "bader_charge_e": 0.17, "bader_charges_e": {"F1": -0.87, "Si2": 1.76, "Cl3": -0.71}, "work_function_eV": {"clean": 4.95, "with_it": 4.97}, "d_band_centre_of_the_bonded_atoms_when_clean_eV": -2.11, "largest_move_of_a_slab_atom_Å": 0.32, "wavenumbers_cm-1": "106i 57 79 171 182 248 304 472 596", "structure_Å": "F1 0.00 0.00 1.75; Si2 2.08 0.53 1.25; Cl3 2.36 1.36 3.11; Si(s) -0.58 0.19 0.13; Ir(s) 1.38 1.41 -0.75; Ir(s) 3.41 -0.54 -0.28"}}, "run_times": ["a search for a fragment's poses with the learned potential PET-MAD (99 atoms): 415 s on 16 vCPUs (AMD EPYC).", "a search for a step's saddles with the learned potential PET-MAD (99 atoms): 671 s on 16 vCPUs (AMD EPYC).", "rev-vdW-DF2 search for a saddle and its ends in our DFT code, with the learned potential PET-MAD choosing the steps (99 atoms): 737 s on 16 vCPUs (AMD EPYC).", "rev-vdW-DF2 relaxation of a slab in our DFT code (96 atoms): 55 s on 16 vCPUs (AMD EPYC).", "rev-vdW-DF2 single point on a slab in our DFT code, with a search for lower electronic states, 3 runs (96 to 99 atoms): 29 to 266 s each on 16 vCPUs (AMD EPYC).", "r²SCAN+rVV10 single point on a slab in our DFT code, with a search for lower electronic states, 2 runs (96 to 99 atoms): 116 to 182 s each on 16 vCPUs (AMD EPYC).", "optB88-vdW single point on a slab in our DFT code, with a search for lower electronic states, 2 runs (96 to 99 atoms): 31 to 40 s each on 16 vCPUs (AMD EPYC).", "RPBE single point on a slab in our DFT code, with a search for lower electronic states, 2 runs (96 to 99 atoms): 21 to 34 s each on 16 vCPUs (AMD EPYC).", "searches for saddles and their ends with a learned potential, and not DFT (99 atoms): 32 s on one shared H100.", "rev-vdW-DF2 force constants of an adsorbate by finite differences in our DFT code (99 atoms): 1,516 s on 16 vCPUs (Intel Xeon)."]}